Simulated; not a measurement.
{"formula": "Ca2MnRh2", "space_group": "C2/c", "property": "electric field gradients and quadrupole couplings", "method": {"name": "r²SCAN", "program": "dft", "known_error": "In our tests on 74 crystals, none a known magnet or with a U, 83 quadrupole couplings lay typically 10% from the measured ones, but small ones can be far off, and in four salts with nearly degenerate d orbitals Fe's Mössbauer splittings were mostly 1.6 to 3 times too large."}, "notes": ["The gradients are for atoms at rest. Vzz is the tensor's principal value of largest size. A coupling is the size of eQVzz/h, for the isotope's tabulated quadrupole moment Q (Stone, IAEA, INDC(NDS)-0833, 2021).", "The gradients are those of the magnetic state, whose order, uneven filling of the orbitals or slight distortion can give a site a gradient or an asymmetry that the structure's symmetry forbids. Where it makes a site's atoms differ, the largest is given. An NQR line leaves out the hyperfine field of that order, which would split it.", "The remaining notes are on the crystal's structure and ground state.", "r²SCAN can give a metal moments that are too large, or that the real one lacks, and can choose the wrong order."], "caution": "Some of these results are doubtful; see the notes after them.", "structure": {"cell": {"a": 9.851, "b": 5.675, "c": 7.651, "beta": 102.74}, "sites": [["Ca", "8f", 0.1488, 0.1349, 0.1466], ["Mn", "4e", 0, 0.5984, 0.25], ["Rh", "8f", 0.1327, 0.3562, 0.5041]], "relaxed_in": "r²SCAN", "starting_structure": "a calculated one from the Alexandria database"}, "values": {"sites": {"Ca": {"Vzz_1e21_V_per_m2": 2.85, "asymmetry": 0.72, "isotope": "43Ca", "quadrupole_coupling_size_MHz": 2.81, "highest_NQR_line_MHz": 0.569}, "Mn": {"Vzz_1e21_V_per_m2": -4.86, "asymmetry": 0.54, "Vzz_axis": "at 57° to its shortest bond (to Rh)", "isotope": "55Mn", "quadrupole_coupling_size_MHz": 38.7, "highest_NQR_line_MHz": 11.1}, "Rh": {"Vzz_1e21_V_per_m2": -6.12, "asymmetry": 0.28}}}, "ground_state": {"method": "r²SCAN", "program": "dft", "energy_above_hull_meV_per_atom": 0, "magnetic_order": "antiferromagnetic"}, "notes_on_the_results": {"notes": ["By Löwdin's projections, Mn's d orbitals hold 5.49 electrons, and dxy + dx²−y² − (dxz + dyz)/2 − dz² is −0.05, with z along the axis of Vzz. These counts move charge from anions to cations, so they compare only between sites with like neighbours, and to about 0.03 electron. A positive imbalance makes Vzz more positive, but uneven p orbitals, which aren't counted, often outweigh it.", "At Ca and Rh, a coarser mesh of k-points may change the gradient by up to a quarter, or by 0.04 × 10²¹ V/m² where it is small."]}, "run_times": {"this_property": ["r²SCAN single point with electric field gradients, 2 runs (10 atoms, spin-polarised): 81 s (968 k-points) and 3.4 min (2,025 k-points) on 16 vCPUs (AMD EPYC).", "r²SCAN single point (10 atoms, 450 k-points, spin-polarised): 75 s on 16 vCPUs (AMD EPYC).", "Together these used 96 vCPU-minutes."]}}